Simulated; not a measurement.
{"formula": "Y2O3", "space_group": "Pnma", "property": "spin–orbit splittings at the band edges", "method": {"name": "r²SCAN with spin–orbit coupling", "program": "dft", "known_error": "In our tests on 11 semiconductors with no atom heavier than tellurium, r²SCAN's split-off energies were typically 5% under the measured ones (in Carrier and Wei, arXiv:cond-mat/0403409), while its gaps are usually too narrow, and its spin splittings have had only one test against measurement (Sakano et al., arXiv:1205.3005)."}, "notes": ["The bands, and so the gap, were made self-consistent with spin–orbit coupling, with no atom moved.", "The crystal has an inversion, which with time reversal keeps every level twofold, so no band's spins are split.", "The remaining notes are on the crystal's structure and ground state.", "The gap in r²SCAN is typically 20 to 30% too narrow, by our tests."], "caution": "The crystal's structure or ground state is in some doubt; see the notes after the results.", "structure": {"cell": {"a": 5.975, "b": 3.315, "c": 12.926}, "sites": [["Y", "4c", 0.1823, 0.25, 0.1981], ["Y", "4c", 0.2593, 0.25, 0.9492], ["O", "4c", 0.0257, 0.25, 0.3915], ["O", "4c", 0.1286, 0.25, 0.7807], ["O", "4c", 0.3613, 0.25, 0.5631]], "relaxed_in": "r²SCAN", "starting_structure": "a calculated one from the Materials Cloud three-dimensional crystals database, as copied in the data set Massive Atomic Diversity"}, "values": {"r²SCAN_gap_without_the_coupling_eV": 3.3, "r²SCAN_gap_with_the_coupling_eV": 3.29, "valence_top_at": "Γ", "conduction_bottom_at": "Γ", "valence_spin_splitting_meV": 0, "valence_spin_splitting_coefficient_α_eV_Å": 0, "conduction_spin_splitting_meV": 0, "conduction_spin_splitting_coefficient_α_eV_Å": 0}, "measured": ["Measured on Y2O3 (Ia-3): band gap 5.6 eV (approximate value).", "Measured on Y2O3 (cubic, Ia-3): band gap 5.6 eV."], "ground_state": {"method": "r²SCAN", "program": "dft", "energy_above_hull_meV_per_atom": 101, "magnetic_order": "none"}, "notes_on_the_results": {"notes": ["Without the coupling, neither edge is a threefold level that lies clear of the other bands, so no split-off energy is given.", "The remaining notes are on the crystal's structure and ground state.", "The crystal lies 101 meV per atom above another structure of this formula, a measured one (COD 1513300) in space group Ia-3."]}, "run_times": {"this_property": ["r²SCAN+SOC single point with band energies (20 atoms, 36 k-points, with a search for the band edges): 7.7 min on 16 vCPUs (AMD EPYC)."]}}